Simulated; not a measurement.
{"step": "SiO* → O* + Si*", "face": "PtSi(011)", "about": "Part of a survey of atoms and small clusters of C, B, Si and P, some with N or O, which a precursor or co-reactant might leave in the thermal atomic layer deposition of PtSi on itself. The slab was cut from the crystal at rev-vdW-DF2's lattice (a = 5.657, b = 3.626, c = 5.967 Å), and is 8.2 Å thick, with its lowest 50% of atoms held and Si outermost. In rev-vdW-DF2 it had the lowest surface energy of 37 endings of 9 low-index faces that aren't polar, each in its smallest cell, at chemical potentials midway between those of the film's equilibria with its two neighbouring solids. In rev-vdW-DF2's tests of this slab with Cl, CO and an adatom, a finer k-mesh than the energies' moved an energy of adsorption by up to 0.02 eV (1.4%), and more held layers by 0.11 eV (9.7%), where the percentages are of those energies' mean size.", "method": "Plane-wave PAW DFT in our DFT code. rev-vdW-DF2 made the structures and vibrations, from starts that learned potentials proposed, and r²SCAN+rVV10, optB88-vdW and RPBE are single points on those structures. optB88-vdW is close kin to rev-vdW-DF2, so their agreement shows little, and RPBE has no dispersion, so it binds large fragments too weakly. A star marks what is adsorbed. Each fragment is alone in its cell on a clean face, where a film that grows is crowded and rough. Energies are electronic, with no zero-point energy unless they say so. The slab is Pt48Si48, with its lowest 48 atoms held, in a cell of 1.58 nm² by 22.5 Å, with a dipole correction. Its k-mesh is 2×2 shifted for structures and 2×2 shifted for energies, which are extrapolated from a Gaussian smearing of 0.2 eV. Each energy had a search for lower electronic states. rev-vdW-DF2's also tested for a magnet, and the other methods have spin only where it found one. Wavenumbers are with the slab held still, so by the reduced mass the stretch of a bond to one of its atoms is too low, by up to about half where that atom is much the lighter. Reactants and products are each at their lowest found, and apart, from runs that aren't among those timed here. Free molecules and solids were relaxed in rev-vdW-DF2 too, in cells and meshes of their own, and each method has one cutoff for them and the slab. Atoms count as bonded within 1.22 times the sum of their covalent radii plus 0.1 Å, and hollows of different stacking aren't told apart.", "search": "The learned potential PET-MAD began 18 scans and 40 guesses with the bonds half made, and refined the lowest, which it also tried at 24 other places. Another learned potential climbed from 32 copies of the lowest tops. DFT tried 3 of the lowest paths, and a lower one may exist. Moves between sites and conformers are taken to be faster than the step. One calculator jumped between all these structures, which is the likely cause of any warning on its trajectory's energy.", "known_errors": ["Against 15 barriers of small molecules on Ru, Rh, Ir and NiAl, derived from measurements (three are those of functionals that match molecular beams, one of them RPBE), the mean absolute error was 0.41 eV (46% of the mean size) in rev-vdW-DF2, 0.50 (55%) in r²SCAN+rVV10, 0.35 (39%) in optB88-vdW and 0.16 (18%) in RPBE. On average rev-vdW-DF2 put the 7 from the gas 0.56 eV (77%) too low, the 5 splittings on the surface 0.29 eV (31%) too low and the 3 recombinations 0.28 eV (22%) too high. In rev-vdW-DF2, 29 differences between them of over 0.2 eV (0.87 on average) were 58% off, and 86% had the right sign. So rev-vdW-DF2 missed our pass mark (0.2 eV and 25%, with differences under 50% off and 85% right in sign). RPBE met it. Trends between faces are barely tested. No measured case had a halogen, a precursor or a large ligand, or was on Mo or a silicide.", "No measured case had B, Si, P, a bare cluster or a C–C scission, and the error in an energy of formation grows with each atom.", "A random 162 steps were searched again on PET-MAD alone, about three times as hard and from another seed. In rev-vdW-DF2 its top was over 0.1 eV lower (about 14% of a typical barrier) in 24, and that much higher in 11. Only 10 of the lower ones were converged saddles that lead to the products, and those were at most 0.5 eV lower.", "As a test of the program alone, VASP made r²SCAN+rVV10 single points on the same structures for 1099 steps of smaller fragments without spin. Its barriers differed from our DFT code's by a mean 0.004 eV (0.6% of their mean size), and by at most 0.03."], "outcome": "The top is a saddle that was converged on DFT's forces, with a negative curvature along its mode. DFT relaxations from its two sides gave the structures before and after it. Those could stop at 0.05 eV/Å, so either may be a shelf and no true minimum.", "top_above_the_reactants_eV": {"rev-vdW-DF2": 1.14, "r²SCAN+rVV10": 1.21, "optB88-vdW": 1.14, "RPBE": 1.0, "range": "0.21 eV, 19% of their mean size (0.07 eV without RPBE)"}, "top_above_the_free_molecule_eV": {"rev-vdW-DF2": -1.47, "r²SCAN+rVV10": -1.77, "optB88-vdW": -1.41, "RPBE": -1.0, "range": "0.77 eV, 55% of their mean size (0.36 eV without RPBE)", "signs": "agree"}, "reaction_energy_eV": {"rev-vdW-DF2": 0.93, "r²SCAN+rVV10": 0.76, "optB88-vdW": 0.92, "RPBE": 0.74, "range": "0.19 eV, 23% of their mean size (0.17 eV without RPBE)", "signs": "agree"}, "rates": {"about": "By transition-state theory, at kT/h over the highest in free energy of the top and the two sides, with no tunnelling, diffusion or count of equivalent paths. Where two fragments meet, a constant is per site, and is to be multiplied by both coverages. The adsorbate's atoms vibrate harmonically on a rigid slab, with imaginary modes and those under 50 cm⁻¹ raised to that, which understates the entropy of what is loosely bound.", "°C": [200, 300, 400], "forward": {"rev-vdW-DF2_zero_point_change_to_the_top_eV": -0.03, "rev-vdW-DF2_prefactor_over_the_top_at_300_°C_per_s": "9.3e+12", "log10_rate_constant_per_s": {"rev-vdW-DF2": [1.1, 3.2, 4.7], "r²SCAN+rVV10": [0.3, 2.6, 4.1], "optB88-vdW": [1.1, 3.2, 4.7], "RPBE": [2.5, 4.4, 5.7], "range": [2.2, 1.8, 1.6], "range_without_RPBE": [0.8, 0.6, 0.6]}}, "backward": {"rev-vdW-DF2_zero_point_change_to_the_top_eV": -0.02, "rev-vdW-DF2_prefactor_over_the_top_at_300_°C_per_s": "1.0e+13", "log10_rate_constant_per_s": {"rev-vdW-DF2": [11.0, 11.4, 11.7], "r²SCAN+rVV10": [8.4, 9.2, 9.8], "optB88-vdW": [10.8, 11.3, 11.5], "RPBE": [10.4, 10.9, 11.2], "range": [2.6, 2.2, 1.9], "range_without_RPBE": [2.6, 2.2, 1.9]}}, "from_the_gas": {"about": "Of an ideal gas that is trapped at every collision, and then either leaves or takes this step, on 15 sites a nm².", "collisions_per_site_and_s_at_10_Pa": [12000.0, 11000.0, 10000.0], "log10_chance_per_collision": {"rev-vdW-DF2": [0.0, 0.0, 0.0], "r²SCAN+rVV10": [0.0, 0.0, 0.0], "optB88-vdW": [0.0, 0.0, 0.0], "RPBE": [0.0, 0.0, 0.0], "range": [0.0, 0.0, 0.0], "range_without_RPBE": [0.0, 0.0, 0.0]}}}, "in_rev-vdW-DF2": {"apart": {"SiO*": "O to 1 Si; Si to 2 Pt and 1 Si", "O*": "O to 2 Si", "Si*": "Si to 1 Pt and 2 Si"}, "along_the_path": {"before": {"eV_against_the_top_on_the_structures_mesh": -1.09, "parting_O1–Si2_Å": 1.73, "bonded": "O to 1 Si; Si to 1 Pt and 2 Si"}, "top": {"eV_against_the_top_on_the_structures_mesh": 0.0, "parting_O1–Si2_Å": 2.98, "bonded": "O to 1 Si; Si to 2 Pt and 1 Si"}, "after": {"eV_against_the_top_on_the_structures_mesh": -0.03, "parting_O1–Si2_Å": 3.68, "bonded": "O to 1 Si; Si to 2 Pt and 1 Si"}}, "at_the_top": {"bonds_to_the_slab_Å": {"O1–Si(s)": [1.56], "Si2–Si(s)": [2.44], "Si2–Pt(s)": [2.49, 2.61]}, "bader_charge_e": -0.73, "bader_charges_e": {"O1": -1.36, "Si2": 0.63}, "work_function_eV": {"clean": 5.07, "with_it": 5.39}, "d_band_centre_of_the_bonded_atoms_when_clean_eV": -3.4, "largest_move_of_a_slab_atom_Å": 0.24, "wavenumbers_cm-1": "89i 118 143 208 269 838", "structure_Å": "O1 0.00 0.00 1.58; Si2 0.95 -2.75 0.95; Si(s) -0.03 0.34 0.05; Pt(s) 0.69 -1.70 -1.29; Pt(s) 2.69 -3.74 -0.72; Si(s) -1.28 -2.96 -0.02"}}, "notes": ["No barrier was sought between the gas and its adsorbed state."], "notes_on_the_results": {"doubts": ["O* moves an atom of the slab by 1.6 Å, so it doesn't simply lie on the face as that was cut."]}, "run_times": ["a search for a fragment's poses with the learned potential PET-MAD (98 atoms): 168 s on 16 vCPUs (AMD EPYC).", "a search for a step's saddles with the learned potential PET-MAD (98 atoms): 959 s on 16 vCPUs (Intel Xeon).", "rev-vdW-DF2 search for a saddle and its ends in our DFT code, with the learned potential PET-MAD choosing the steps (98 atoms): 1,292 s on 16 vCPUs (Intel Xeon).", "rev-vdW-DF2 relaxation of a slab in our DFT code (96 atoms): 43 s on 16 vCPUs (AMD EPYC).", "rev-vdW-DF2 single point on a slab in our DFT code, with a search for lower electronic states, 3 runs (96 to 98 atoms): 43 to 395 s each on 16 vCPUs (AMD EPYC).", "r²SCAN+rVV10 single point on a slab in our DFT code, with a search for lower electronic states, 2 runs (96 to 98 atoms): 190 to 204 s each on 16 vCPUs (AMD EPYC).", "optB88-vdW single point on a slab in our DFT code, with a search for lower electronic states, 2 runs (96 to 98 atoms): 54 to 69 s each on 16 vCPUs (AMD EPYC, Intel Xeon).", "RPBE single point on a slab in our DFT code, with a search for lower electronic states, 2 runs (96 to 98 atoms): 26 to 36 s each on 16 vCPUs (AMD EPYC).", "searches for saddles and their ends with a learned potential, and not DFT (98 atoms): 27 s on one shared H100.", "rev-vdW-DF2 force constants of an adsorbate by finite differences in our DFT code (98 atoms): 609 s on 16 vCPUs (Intel Xeon)."]}